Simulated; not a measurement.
{"formula": "Pb2CdPuO6", "space_group": "C2/m", "property": "magnetic ground state among collinear orders", "method": {"name": "r²SCAN+U (U = 1 eV on Pu)", "program": "dft", "known_error": "Our tests don't give its error for the magnetic order of a compound of Np or Pu, and it can choose the wrong order, or give one to a crystal that really has none."}, "notes": ["The moments are spins alone, and a site's is that within a sphere whose radius is about 0.4 of its atom's shortest bond.", "A label such as O1 counts that element's sites, in the structure's order.", "The values with spin–orbit coupling rest on a further run, with no atom moved and the spins started along c. All the others leave it out. A small change in an actinide's spin doesn't show that the coupling matters little.", "The moments on plutonium are the spins alone, without the orbital moment, which opposes the spin and is usually as large or larger. The real moments on plutonium, and their order, may be quite different, or they may vanish."], "caution": "Some of these results are doubtful; see the notes after them.", "values": {"magnetic_order": "antiferromagnetic", "kind_of_order_is_decided_in_this_method": true, "net_moment_μB_per_formula_unit": 0.0, "site_moments_μB": {"Pu": [1.88, -1.88], "O1": [0.12, -0.12], "O2": [0.03, -0.03]}, "with_spin_orbit": {"sizes_of_spin_moments_μB": {"Pu": 1.71}}, "without_it_on_the_same_k_points": {"sizes_of_spin_moments_μB": {"Pu": 1.88}}, "list_of_orders": [{"order": "the ground state's order (spins opposed in all of the Pu–Pu pairs at 5.91 Å, half at 6.00 Å, half at 6.04 Å and none at 6.25 Å)", "energy_meV_per_magnetic_atom": -1.0}, {"order": "spins opposed in all of the Pu–Pu pairs at 5.91 Å, half at 6.00 Å, half at 6.04 Å and all at 6.25 Å", "energy_meV_per_magnetic_atom": -0.9}, {"order": "spins opposed in none of the Pu–Pu pairs at 5.91 Å, none at 6.00 Å, all at 6.04 Å and all at 6.25 Å", "energy_meV_per_magnetic_atom": -0.6}, {"order": "spins opposed in none of the Pu–Pu pairs at 5.91 Å, all at 6.00 Å, all at 6.04 Å and none at 6.25 Å", "energy_meV_per_magnetic_atom": -0.1}, {"order": "parallel spins", "energy_meV_per_magnetic_atom": 0}]}, "structure": {"cell": {"a": 10.529, "b": 5.915, "c": 6.249, "beta": 126.89}, "sites": [["Pb", "4i", 0.2526, 0, 0.6961], ["Cd", "2a", 0, 0, 0], ["Pu", "2d", 0, 0.5, 0.5], ["O", "4i", 0.2873, 0, 0.2014], ["O", "8j", 0.071, 0.2494, 0.3292]], "relaxed_in": "r²SCAN+U (U = 1 eV on Pu)", "starting_structure": "a calculated one from the Alexandria database"}, "ground_state": {"method": "r²SCAN+U", "program": "dft", "energy_above_hull_meV_per_atom": 104}, "notes_on_the_results": {"notes": ["By their coarse meshes of k-points, the list's energies can be several meV off.", "Spins are opposed in all of the Pu–Pu pairs at 5.91 Å and in half at 6.00 Å. The spins form alternating (110) layers, 4.8 Å apart.", "This is the lowest state found from seven collinear starts. The list's distances and energies, per Pu, are from rougher runs with fewer k-points, on the structure relaxed from parallel spins. With the full k-points, and relaxed only where that promised a gain, this state lies 1.0 meV per Pu below parallel spins. Relaxing this order promised next to no gain, so its structure is the one to which the parallel start relaxed. The list leaves out further states, from 0.0 up.", "The electrons with a U may settle in several states, and this is the lowest that a search found in this cell."]}}